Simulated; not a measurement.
{"formula": "AgCu7F12", "space_group": "R-3", "property": "magnetic ground state among collinear orders", "method": {"name": "r²SCAN+U (U = 3 eV on Cu)", "program": "dft", "known_error": "It can choose the wrong order, or give one to a crystal that really has none, and on three antiferromagnets of divalent Cu in our tests, r²SCAN with a U made the strongest coupling 1.3 to 1.9 times the measured one. Its competing phases and elements may have used any of our builds. Put on one zero, their energies agreed within 0.13 meV per atom in nine of ten, but about one magnetic run in fifty ended in another state."}, "notes": ["The moments are spins alone, and a site's is that within a sphere whose radius is about 0.4 of its atom's shortest bond.", "A label such as Cu3 counts that element's sites, in the structure's order.", "With a U, an order of the d orbitals can distort a crystal far more than it really does."], "caution": "Some of these results are doubtful; see the notes after them.", "structure": {"cell": {"a": 11.089, "c": 6.565}, "sites": [["Ag", "3a", 0, 0, 0], ["Cu", "3b", 0, 0, 0.5], ["Cu", "9d", 0.5, 0, 0.5], ["Cu", "9e", 0.5, 0, 0], ["F", "18f", 0.0265, 0.1941, 0.6499], ["F", "18f", 0.0298, 0.2357, 0.1122]], "relaxed_in": "r²SCAN+U (U = 3 eV on Cu)", "starting_structure": "a calculated one from the Alexandria database"}, "values": {"magnetic_order": "ferromagnetic", "kind_of_order_is_decided_in_this_method": true, "net_moment_μB_per_formula_unit": 4.0, "magnetisation_T": 0.2, "site_moments_μB": {"Cu3": 0.42, "Cu2": 0.65, "Cu1": 0.07, "F1": 0.06, "F2": 0.06}, "spin_polarisation_at_fermi_level_percent": -100, "whole_band_gap_of_the_insulating_spin_eV": 1.54, "list_of_orders": [{"order": "parallel spins", "energy_meV_per_magnetic_atom": 0}, {"order": "spins opposed in none of the Cu2–Cu3 pairs at 3.28 Å, 1/3 at 3.38 Å and 1/3 of the Cu2–Cu2 pairs at 3.88 Å", "energy_meV_per_magnetic_atom": 10.8}, {"order": "spins opposed in all of the Cu2–Cu3 pairs at 3.28 Å, 1/3 at 3.38 Å and 2/3 of the Cu2–Cu2 pairs at 3.88 Å", "energy_meV_per_magnetic_atom": 11.6}]}, "ground_state": {"method": "r²SCAN+U", "program": "dft", "energy_above_hull_meV_per_atom": 95}, "notes_on_the_results": {"notes": ["By their coarse meshes of k-points, the list's energies can be several meV off.", "The polarisation is averaged over about 0.1 eV, and is negative since it favours the minority spin.", "The crystal's relaxation began in space group Im-3 with 20 atoms in the primitive cell, and didn't keep that symmetry.", "The lowest calculated mixture of competing phases rests on the fitted energy of Cu, with which that metal's compounds are usually off by 0.1 eV for each of its atoms, and seldom by over 0.3. Alloys and other metal-rich compounds of Cu are left out in r²SCAN+U, and one of them might lower the mixture.", "This is the lowest state found from 14 collinear starts. The list's distances and energies, per magnetic atom, are from rougher runs with fewer k-points, on the structure relaxed from parallel spins. With the two compared states relaxed and with the full k-points, the best other state lies 9.1 meV per magnetic atom higher. The list leaves out further states, from +15.9 up. The atoms that count as magnetic here are 6/7 of the Cu.", "The electrons with a U may settle in several states, and this is the lowest that a search found in this cell. The orbitals with a U have less symmetry than the starting structure, and the atoms were free to follow. A run that starts from free atoms' orbitals, with high parallel spins, ends instead in another metallic state. That lies 10 meV per atom above the lowest state that a search of the orbitals finds, with both on a starting guess that a learned potential had relaxed and DFT hadn't.", "The ground state's Fermi level lies about 0.3 eV above a gap of about 0.5 eV, with 2 electrons between them for every 20 atoms. It is a half-metal, with its gap in the majority spin.", "The crystal comes out as a metal with its U, which suits insulators: a U favours moments, and an order of charges or orbitals that would open a gap can be missed."]}}